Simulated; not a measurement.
{"material": "amorphous SiO₂/largely crystalline HfO₂ with an oxide layer of 75% Sn and 25% La", "family": "dipole layers between amorphous silica and largely crystalline hafnia", "design": {"dopant": "Sn", "codopant": "La", "share": 25}, "added_cations_1e14_per_cm2": {"La": 1.81, "Sn": 5.44}, "method": "Learned potentials made this structure. NEP89 quenched the two films, and PET-MAD relaxed them, and then, with every mass set to 25 u, melted the middle of the stack at 5000 K, held it at 3200 K for 4.5 ps, cooled it to 1400 K in 9 ps and then to 100 K, and relaxed it. r²SCAN at 500 eV (PAW, Γ point, dipole correction) then relaxed it for up to 12 steps, towards 0.12 eV/Å. Atoms tagged 0 stayed where the potentials put them, and those tagged 2 moved as one body. The undoped stacks' and crystalline oxides' values were calculated beforehand in the DFT code, with the same PAW files. A threshold shift is the vacuum step of a blank, which is the same stack with a layer of HfO₂, less this stack's.", "check_against_measurements": "This method missed its check: for six elements, differences between mean shifts were 0.32 V off, where 0.25 was allowed and predicting no change gives 0.44. That supports a large change's direction, and not its size. The other quantities are unchecked. No measured shift was compared for Sn.", "limits": "There is no silicon channel, gate metal or fixed charge, and the layer was put at the interface by hand. The potentials have no explicit long-range electrostatics. PET-MAD's energies favour large dipoles more than r²SCAN's do, so it probably exaggerates differences between layers. The slab's free faces can set its gap. The melt's height is fixed by an assumed volume for each oxide, which the added thickness mostly repeats.", "note": "This is one small glass. Its step scatters from glass to glass by 0.6 to 1.2 V, depending on the layer, so only the mean of many is a prediction. A state's shares are as the DFT code divides it among the atoms, and another division would give other shares.", "zero_of_the_shifts": "The blank only adds HfO₂ to HfO₂, which should shift nothing, yet its vacuum step lies 0.26 ± 0.05 V from that of the stack with no layer, for an unknown cause. So the zero of these shifts is unsure by about that much, and those from the blank were mostly more negative than the measured ones. This layer's mean shift is negative from the blank and positive from the stack with no layer, so the calculation doesn't show which way it moves a threshold.", "threshold_shift_of_all_cells_V": {"mean": -0.218, "standard_error": 0.074, "cells": 124, "mean_from_the_stack_with_no_layer": 0.048}, "r2SCAN": {"vacuum_step_hafnia_less_silica_eV": -1.152, "slab_gap_eV": 2.585, "highest_filled_state_shares": {"O": 0.94, "Si": 0.0, "Hf": 0.05, "Sn": 0.01, "La": 0.0}, "lowest_empty_state_shares": {"O": 0.59, "Si": 0.04, "Hf": 0.02, "Sn": 0.35, "La": 0.01}, "threshold_shift_V": 0.145, "largest_force_left_eV_per_angstrom": 0.062, "dopants": {"La": {"effective_coordination_number": 4.79, "oxygen_bond_angstrom": 2.37, "share_of_its_oxygens_on_Si": 0.33, "share_of_its_oxygens_on_Hf": 0.67}, "Sn": {"effective_coordination_number": 4.47, "oxygen_bond_angstrom": 2.001, "share_of_its_oxygens_on_Si": 0.46, "share_of_its_oxygens_on_Hf": 0.5}}, "Si_O_Si_bridges": 40, "oxygens_on_one_Si": 16, "O_O_bonds": 0}, "structure_from_the_learned_potentials": {"cell_angstrom": [10.5, 10.5, 29.0], "elements": "O Si O Si O O O O O O Si O Si O O O O Si O Si O O O Si O O Si O O O O Si Si Si O O Si O Si O O O O O O O Si Si Si O Si O Si Si O Si O O O O Si O Si Si O O O O O O Si O O Hf O O Hf Hf Hf Hf O Hf O O Hf O Hf Hf Hf Hf O Hf O O O Hf O O Hf Hf O O O O O O O O O O O Hf Hf O O O O O Hf O Hf Hf O Hf Hf O O O Hf O O O O O O O Hf O O O O O O O Sn O La O O O O La O O O O O O O O Sn Sn Sn Sn Sn O O", "tags": "01110011101001001010010001100110000011100011000111010000011110111111101121121222211212222111122112211222212212121121222121121112222112111112121111111111111111111111111", "positions_angstrom": [[3.092, 1.121, 7.388], [0.983, 9.21, 10.109], [5.414, 5.543, 9.447], [6.734, 9.089, 10.957], [2.183, 6.984, 5.597], [3.866, 6.94, 7.638], [1.364, 1.958, 9.573], [10.188, 8.431, 9.456], [10.357, 10.102, 18.188], [9.058, 6.115, 8.306], [2.905, 0.499, 16.613], [5.565, 9.463, 7.23], [1.804, 0.98, 8.354], [0.356, 6.07, 10.339], [3.583, 2.873, 5.574], [0.832, 9.074, 6.236], [2.732, 10.059, 15.222], [8.568, 6.41, 6.796], [1.93, 9.986, 9.046], [7.041, 9.083, 7.792], [3.903, 4.361, 7.871], [2.664, 2.554, 13.987], [1.005, 6.893, 7.909], [4.42, 4.039, 6.357], [9.868, 6.897, 5.906], [6.336, 5.0, 11.813], [6.689, 6.426, 12.47], [9.535, 0.22, 5.228], [8.294, 2.97, 7.857], [1.83, 8.123, 10.956], [6.762, 7.513, 11.312], [8.001, 0.454, 5.76], [0.483, 0.132, 5.962], [3.167, 1.306, 5.783], [6.786, 10.088, 5.022], [8.024, 4.979, 6.173], [1.824, 6.482, 10.944], [8.41, 2.773, 12.908], [9.608, 3.535, 12.191], [7.524, 7.674, 7.038], [7.779, 2.079, 5.582], [0.487, 0.898, 7.409], [7.017, 9.07, 9.37], [5.327, 9.936, 13.934], [7.997, 10.326, 7.289], [5.934, 3.531, 6.564], [3.774, 6.914, 5.993], [8.356, 2.975, 9.523], [4.709, 10.488, 12.537], [3.077, 0.222, 12.45], [7.532, 3.424, 6.505], [4.341, 3.601, 10.921], [3.947, 5.738, 8.744], [5.308, 9.598, 5.633], [4.627, 8.132, 5.282], [0.841, 7.464, 6.385], [4.285, 0.281, 5.216], [6.786, 3.216, 9.901], [5.193, 9.626, 11.262], [0.405, 10.417, 11.073], [0.141, 1.45, 10.551], [4.343, 5.45, 5.529], [10.323, 6.845, 9.031], [5.746, 4.328, 10.474], [9.185, 3.93, 10.611], [2.175, 5.797, 12.335], [10.368, 4.598, 13.094], [2.882, 5.941, 9.876], [5.676, 9.387, 16.917], [1.712, 0.873, 5.151], [2.394, 8.385, 15.337], [9.167, 1.573, 9.871], [3.622, 3.176, 21.971], [6.427, 8.382, 18.575], [2.719, 3.426, 18.278], [8.823, 8.422, 23.925], [1.096, 8.307, 18.545], [10.12, 3.171, 23.554], [2.208, 8.424, 22.453], [4.872, 3.172, 23.555], [6.343, 10.172, 22.163], [8.639, 3.243, 19.744], [5.562, 6.908, 13.591], [8.872, 6.671, 21.968], [8.954, 10.03, 19.828], [8.822, 1.424, 23.925], [10.12, 6.671, 23.553], [10.121, 10.17, 23.554], [7.457, 1.422, 22.45], [4.688, 5.631, 15.087], [1.624, 1.528, 16.44], [3.755, 3.081, 19.904], [2.864, 10.144, 17.982], [8.872, 10.17, 21.968], [3.574, 8.424, 23.929], [2.762, 3.415, 16.252], [10.45, 0.608, 14.503], [3.573, 4.928, 23.93], [2.207, 4.925, 22.454], [3.78, 6.655, 19.818], [7.764, 8.692, 14.928], [0.764, 4.922, 23.976], [3.573, 1.425, 23.928], [8.823, 4.923, 23.926], [1.095, 6.674, 22.165], [2.711, 5.142, 14.992], [8.873, 3.172, 21.967], [6.016, 8.421, 23.974], [7.223, 3.469, 18.192], [6.345, 3.171, 22.165], [10.435, 6.65, 18.302], [4.871, 10.171, 23.555], [10.098, 1.101, 16.879], [7.684, 8.388, 20.31], [6.016, 1.421, 23.976], [7.648, 6.667, 18.326], [1.094, 3.172, 22.166], [1.094, 10.174, 22.165], [7.458, 4.922, 22.45], [8.006, 1.392, 20.328], [2.207, 1.423, 22.454], [9.047, 6.568, 19.829], [2.415, 6.602, 18.396], [7.457, 8.422, 22.45], [3.678, 10.318, 19.868], [2.433, 4.937, 20.345], [4.712, 4.454, 16.738], [3.622, 10.173, 21.97], [4.871, 6.671, 23.554], [6.343, 6.671, 22.163], [3.623, 6.674, 21.97], [7.665, 4.987, 20.353], [5.086, 6.83, 18.243], [0.765, 8.422, 23.978], [7.611, 10.057, 18.393], [2.487, 1.424, 20.387], [1.173, 4.961, 18.527], [4.921, 4.775, 19.728], [10.12, 4.683, 19.795], [0.765, 1.421, 23.978], [5.412, 1.466, 12.559], [6.016, 4.92, 23.976], [2.424, 8.49, 20.205], [9.783, 2.332, 18.336], [6.175, 5.15, 18.147], [10.184, 6.331, 15.393], [6.376, 1.307, 17.377], [1.016, 4.204, 16.689], [3.889, 7.663, 15.485], [10.166, 8.378, 20.063], [4.885, 1.423, 19.389], [8.065, 0.689, 13.64], [8.099, 6.232, 13.213], [6.551, 6.398, 15.933], [1.428, 8.347, 16.584], [4.095, 1.573, 16.433], [0.3, 2.281, 11.954], [5.142, 4.048, 14.084], [7.762, 9.937, 11.819], [4.957, 8.709, 19.878], [5.768, 8.475, 15.156], [1.632, 0.858, 13.624], [1.066, 5.885, 14.002], [8.372, 6.806, 15.049], [4.223, 3.007, 12.769], [1.673, 7.845, 14.023], [8.298, 1.174, 16.065]]}, "structure_after_r2SCAN": {"cell_angstrom": [10.5, 10.5, 29.0], "elements": "O Si O Si O O O O O O Si O Si O O O O Si O Si O O O Si O O Si O O O O Si Si Si O O Si O Si O O O O O O O Si Si Si O Si O Si Si O Si O O O O Si O Si Si O O O O O O Si O O Hf O O Hf Hf Hf Hf O Hf O O Hf O Hf Hf Hf Hf O Hf O O O Hf O O Hf Hf O O O O O O O O O O O Hf Hf O O O O O Hf O Hf Hf O Hf Hf O O O Hf O O O O O O O Hf O O O O O O O Sn O La O O O O La O O O O O O O O Sn Sn Sn Sn Sn O O", "tags": "01110011101001001010010001100110000011100011000111010000011110111111101121121222211212222111122112211222212212121121222121121112222112111112121111111111111111111111111", "positions_angstrom": [[3.092, 1.121, 7.388], [0.968, 9.207, 10.107], [5.426, 5.575, 9.426], [6.586, 9.126, 10.93], [2.183, 6.984, 5.597], [3.866, 6.94, 7.638], [1.327, 1.957, 9.565], [10.18, 8.429, 9.445], [10.055, 10.178, 18.09], [9.058, 6.115, 8.306], [2.634, 0.526, 16.538], [5.565, 9.463, 7.23], [1.804, 0.98, 8.354], [0.349, 6.062, 10.328], [3.583, 2.873, 5.574], [0.832, 9.074, 6.236], [2.517, 10.085, 15.142], [8.568, 6.41, 6.796], [1.921, 9.99, 9.053], [7.041, 9.083, 7.792], [3.903, 4.361, 7.871], [2.418, 2.565, 13.874], [1.005, 6.893, 7.909], [4.42, 4.039, 6.357], [9.868, 6.897, 5.906], [6.256, 5.053, 11.842], [6.543, 6.485, 12.531], [9.535, 0.22, 5.228], [8.294, 2.97, 7.857], [1.808, 8.121, 10.958], [6.476, 7.582, 11.386], [8.001, 0.454, 5.76], [0.483, 0.132, 5.962], [3.167, 1.306, 5.783], [6.786, 10.088, 5.022], [8.024, 4.979, 6.173], [1.808, 6.479, 10.946], [8.293, 2.786, 12.795], [9.517, 3.539, 12.124], [7.524, 7.674, 7.038], [7.779, 2.079, 5.582], [0.487, 0.898, 7.409], [6.995, 9.031, 9.371], [5.222, 10.01, 13.777], [7.997, 10.326, 7.289], [5.934, 3.531, 6.564], [3.774, 6.914, 5.993], [8.306, 2.98, 9.508], [4.526, 10.577, 12.406], [2.886, 0.17, 12.369], [7.532, 3.424, 6.505], [4.266, 3.681, 10.835], [3.947, 5.738, 8.744], [5.308, 9.598, 5.633], [4.627, 8.132, 5.282], [0.841, 7.464, 6.385], [4.285, 0.281, 5.216], [6.752, 3.25, 9.915], [5.068, 9.766, 11.12], [0.357, 10.421, 11.051], [0.078, 1.444, 10.506], [4.343, 5.45, 5.529], [10.321, 6.844, 9.025], [5.714, 4.373, 10.483], [9.166, 3.945, 10.545], [2.098, 5.788, 12.353], [10.233, 4.608, 13.04], [2.891, 5.96, 9.89], [5.281, 9.521, 16.844], [1.712, 0.873, 5.151], [2.112, 8.433, 15.266], [9.102, 1.567, 9.852], [3.359, 3.291, 21.883], [6.152, 8.492, 18.465], [2.393, 3.47, 18.249], [8.56, 8.537, 23.838], [0.823, 8.427, 18.48], [9.857, 3.286, 23.466], [1.945, 8.538, 22.365], [4.609, 3.286, 23.468], [6.08, 10.286, 22.076], [8.358, 3.342, 19.678], [5.429, 6.92, 13.708], [8.609, 6.786, 21.88], [8.659, 10.152, 19.733], [8.559, 1.539, 23.838], [9.856, 6.786, 23.466], [9.858, 10.285, 23.467], [7.194, 1.536, 22.362], [4.439, 5.623, 15.093], [1.346, 1.543, 16.356], [3.505, 3.19, 19.826], [2.549, 10.196, 17.921], [8.609, 10.285, 21.881], [3.311, 8.539, 23.841], [2.462, 3.437, 16.23], [10.243, 0.608, 14.377], [3.31, 5.043, 23.842], [1.944, 5.04, 22.366], [3.545, 6.755, 19.697], [7.397, 8.494, 15.274], [0.501, 5.037, 23.888], [3.31, 1.54, 23.84], [8.56, 5.038, 23.839], [0.832, 6.788, 22.077], [2.448, 5.142, 14.973], [8.61, 3.287, 21.88], [5.753, 8.536, 23.886], [6.956, 3.535, 18.138], [6.082, 3.286, 22.077], [10.183, 6.757, 18.251], [4.608, 10.286, 23.467], [9.826, 1.186, 16.806], [7.395, 8.504, 20.208], [5.752, 1.536, 23.889], [7.409, 6.814, 18.198], [0.831, 3.287, 22.079], [0.831, 10.288, 22.078], [7.195, 5.036, 22.362], [7.7, 1.495, 20.254], [1.944, 1.538, 22.366], [8.773, 6.69, 19.74], [2.166, 6.711, 18.312], [7.194, 8.537, 22.363], [3.396, 10.418, 19.793], [2.188, 5.046, 20.258], [4.351, 4.417, 16.709], [3.359, 10.288, 21.882], [4.608, 6.786, 23.466], [6.08, 6.786, 22.076], [3.36, 6.789, 21.882], [7.395, 5.11, 20.255], [4.848, 6.911, 18.063], [0.502, 8.537, 23.89], [7.3, 10.179, 18.299], [2.224, 1.524, 20.303], [0.908, 5.063, 18.464], [4.666, 4.882, 19.574], [9.839, 4.773, 19.694], [0.502, 1.536, 23.89], [5.143, 1.578, 12.474], [5.752, 5.035, 23.888], [2.14, 8.612, 20.134], [9.46, 2.353, 18.286], [5.953, 5.228, 17.982], [9.973, 6.325, 15.362], [6.098, 1.436, 17.308], [0.705, 4.229, 16.664], [3.61, 7.686, 15.39], [9.88, 8.506, 19.985], [4.606, 1.512, 19.296], [7.891, 0.753, 13.584], [7.959, 6.377, 13.269], [6.441, 5.762, 15.954], [1.14, 8.42, 16.5], [3.811, 1.611, 16.376], [0.216, 2.281, 11.912], [4.858, 4.124, 13.978], [7.624, 9.943, 11.808], [4.665, 8.766, 19.759], [5.42, 8.613, 15.093], [1.412, 0.873, 13.477], [0.859, 5.921, 13.973], [8.097, 6.642, 15.205], [3.934, 3.11, 12.661], [1.402, 7.883, 13.946], [8.041, 1.236, 15.957]]}, "run_times": ["melt and quench of 2 cells with the learned potential PET-MAD, 64 runs (167 atoms): 2,199 to 6,487 s each on 4 vCPUs (AMD EPYC, Intel Xeon).", "r²SCAN relaxation, 127 runs (167 atoms): 126 to 1,233 s each on 16 vCPUs (AMD EPYC, Intel Xeon).", "HSE06 single point, 4 runs (167 atoms): 661 to 1,401 s each on 16 vCPUs (AMD EPYC, Intel Xeon)."]}